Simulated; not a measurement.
{"step": "cyclo[CH(SiH3)CHCHCHCH]* → cyclo[CH(SiH2)CHCHCHCH]* + H*", "face": "IrSi(011)", "about": "Part of a network of reactions for the thermal atomic layer deposition of IrSi on itself. The slab was cut from the crystal at rev-vdW-DF2's lattice (a = 5.556, b = 3.295, c = 6.265 Å), and is 7.4 Å thick, with its lowest 50% of atoms held and Si outermost. In rev-vdW-DF2 it had the lowest surface energy, by only 1 to 3%, of 38 endings of 9 low-index faces that aren't polar, each in its smallest cell, at chemical potentials midway between those of the film's equilibria with its two neighbouring solids. In rev-vdW-DF2's tests of this slab with Cl, CO and an adatom, a finer k-mesh than the energies' moved an energy of adsorption by up to 0.03 eV (1.6%), and more held layers by 0.07 eV (4.1%), where the percentages are of those energies' mean size.", "method": "Plane-wave PAW DFT in our DFT code. rev-vdW-DF2 made the structures and vibrations, from starts that learned potentials proposed, and r²SCAN+rVV10, optB88-vdW and RPBE are single points on those structures. optB88-vdW is close kin to rev-vdW-DF2, so their agreement shows little, and RPBE has no dispersion, so it binds large fragments too weakly. A star marks what is adsorbed. Each fragment is alone in its cell on a clean face, where a film that grows is crowded and rough. Energies are electronic, with no zero-point energy unless they say so. The slab is Ir48Si48, with its lowest 48 atoms held, in a cell of 1.57 nm² by 25 Å, with a dipole correction. Its k-mesh is 2×2 shifted for structures and 2×2 shifted for energies, which are extrapolated from a Gaussian smearing of 0.2 eV. Each energy had a search for lower electronic states. rev-vdW-DF2's also tested for a magnet, and the other methods have spin only where it found one. Wavenumbers are with the slab held still, so by the reduced mass the stretch of a bond to one of its atoms is too low, by up to about half where that atom is much the lighter. Reactants and products are each at their lowest found, and apart, from runs that aren't among those timed here. For a metal complex that any cycle doses, a whole silane, H2, O2, O3 and N2O, that is only among the forms in which it lands from the gas. Free molecules and solids were relaxed in rev-vdW-DF2 too, in cells and meshes of their own, and each method has one cutoff for them and the slab. Atoms count as bonded within 1.22 times the sum of their covalent radii plus 0.1 Å, and hollows of different stacking aren't told apart.", "search": "The learned potential PET-MAD began 18 scans and 40 guesses with the bonds half made, and refined the lowest, which it also tried at 24 other places. Another learned potential climbed from 32 copies of the lowest tops. DFT tried 1 of the lowest paths, and a lower one may exist. Moves between sites and conformers are taken to be faster than the step. One calculator jumped between all these structures, which is the likely cause of any warning on its trajectory's energy.", "known_errors": ["Against 15 barriers of small molecules on Ru, Rh, Ir and NiAl, derived from measurements (three are those of functionals that match molecular beams, one of them RPBE), the mean absolute error was 0.41 eV (46% of the mean size) in rev-vdW-DF2, 0.50 (55%) in r²SCAN+rVV10, 0.35 (39%) in optB88-vdW and 0.16 (18%) in RPBE. On average rev-vdW-DF2 put the 7 from the gas 0.56 eV (77%) too low, the 5 splittings on the surface 0.29 eV (31%) too low and the 3 recombinations 0.28 eV (22%) too high. In rev-vdW-DF2, 29 differences between them of over 0.2 eV (0.87 on average) were 58% off, and 86% had the right sign. So rev-vdW-DF2 missed our pass mark (0.2 eV and 25%, with differences under 50% off and 85% right in sign). RPBE met it. Trends between faces are barely tested. No measured case had a halogen, a precursor or a large ligand, or was on Mo or a silicide.", "A random 162 steps were searched again on PET-MAD alone, about three times as hard and from another seed. In rev-vdW-DF2 its top was over 0.1 eV lower (about 14% of a typical barrier) in 24, and that much higher in 11. Only 10 of the lower ones were converged saddles that lead to the products, and those were at most 0.5 eV lower.", "As a test of the program alone, VASP made r²SCAN+rVV10 single points on the same structures for 1099 steps of smaller fragments without spin. Its barriers differed from our DFT code's by a mean 0.004 eV (0.6% of their mean size), and by at most 0.03."], "outcome": "The top is a saddle that was converged on DFT's forces, with a negative curvature along its mode. DFT relaxations from its two sides gave the structures before and after it. Those could stop at 0.05 eV/Å, so either may be a shelf and no true minimum. It's the highest point of a path of several stages, not all of which DFT followed. ", "top_above_the_reactants_eV": {"rev-vdW-DF2": 0.79, "r²SCAN+rVV10": 0.9, "optB88-vdW": 0.76, "RPBE": 0.94, "range": "0.18 eV, 21% of their mean size (0.14 eV without RPBE)"}, "top_above_the_free_molecule_eV": {"rev-vdW-DF2": -0.91, "r²SCAN+rVV10": -1.17, "optB88-vdW": -0.81, "RPBE": 0.5, "range": "1.67 eV, 197% of their mean size (0.36 eV without RPBE)", "signs": "differ, but only by RPBE's"}, "reaction_energy_eV": {"rev-vdW-DF2": -1.43, "r²SCAN+rVV10": -1.69, "optB88-vdW": -1.19, "RPBE": -1.01, "range": "0.68 eV, 51% of their mean size (0.50 eV without RPBE)", "signs": "agree"}, "rates": {"about": "By transition-state theory, at kT/h over the highest in free energy of the top and the two sides, with no tunnelling, diffusion or count of equivalent paths. Where two fragments meet, a constant is per site, and is to be multiplied by both coverages. The adsorbate's atoms vibrate harmonically on a rigid slab, with imaginary modes and those under 50 cm⁻¹ raised to that, which understates the entropy of what is loosely bound.", "°C": [200, 300, 400], "forward": {"rev-vdW-DF2_zero_point_change_to_the_top_eV": -0.1, "rev-vdW-DF2_prefactor_over_the_top_at_300_°C_per_s": "1.3e+12", "log10_rate_constant_per_s": {"rev-vdW-DF2": [4.7, 6.0, 6.9], "r²SCAN+rVV10": [3.6, 5.1, 6.1], "optB88-vdW": [5.0, 6.3, 7.1], "RPBE": [3.1, 4.7, 5.8], "range": [1.9, 1.6, 1.3], "range_without_RPBE": [1.4, 1.2, 1.0]}}, "backward": {"rev-vdW-DF2_zero_point_change_to_the_top_eV": -0.04, "rev-vdW-DF2_prefactor_over_the_top_at_300_°C_per_s": "1.6e+13", "log10_rate_constant_per_s": {"rev-vdW-DF2": [-10.0, -5.9, -3.1], "r²SCAN+rVV10": [-14.0, -9.2, -5.9], "optB88-vdW": [-7.2, -3.6, -1.1], "RPBE": [-7.2, -3.6, -1.1], "range": [6.8, 5.6, 4.8], "range_without_RPBE": [6.8, 5.6, 4.8]}}, "from_the_gas": {"about": "Of an ideal gas that is trapped at every collision, and then either leaves or takes this step, on 15 sites a nm².", "collisions_per_site_and_s_at_10_Pa": [8200.0, 7500.0, 6900.0], "log10_chance_per_collision": {"rev-vdW-DF2": [0.0, 0.0, -0.1], "r²SCAN+rVV10": [0.0, 0.0, 0.0], "optB88-vdW": [0.0, -0.1, -0.4], "RPBE": [-11.6, -10.7, -10.0], "range": [11.6, 10.7, 10.0], "range_without_RPBE": [0.0, 0.1, 0.4]}}}, "in_rev-vdW-DF2": {"apart": {"cyclo[CH(SiH3)CHCHCHCH]*": "C to 1 Si (×2); C to 1 Ir (×2)", "H*": "H to 1 Ir", "cyclo[CH(SiH2)CHCHCHCH]*": "Si to 2 Ir; H to 1 Ir; C to 1 Si (×2); C to 1 Ir"}, "along_the_path": {"before": {"eV_against_the_top_on_the_structures_mesh": -0.8, "parting_Si1–H4_Å": 1.49, "bonded": "C to 1 Si (×2); C to 1 Ir (×2)"}, "top": {"eV_against_the_top_on_the_structures_mesh": 0.0, "parting_Si1–H4_Å": 1.67, "bonded": "Si to 1 Ir; H to 1 Ir (×2); C to 1 Si (×2)"}, "after": {"eV_against_the_top_on_the_structures_mesh": -0.09, "parting_Si1–H4_Å": 2.02, "bonded": "Si to 1 Ir; H to 1 Ir (×2); C to 1 Si (×2)"}}, "at_the_top": {"bonds_to_the_slab_Å": {"Si1–Ir(s)": [2.79], "H4–Ir(s)": [1.75], "H6–Ir(s)": [1.84], "C7–Si(s)": [1.97], "C13–Si(s)": [2.02]}, "own_bonds_Å": {"Si1–H2": 1.49, "Si1–H3": 1.5, "Si1–H4": 1.67, "Si1–C5": 1.88, "C5–H6": 1.2, "C5–C7": 1.54, "C7–C9": 1.5, "C9–C11": 1.35, "C5–C13": 1.54, "C11–C13": 1.5}, "bader_charge_e": -0.96, "bader_charges_e": {"Si1": 2.52, "C5": -0.72, "C7": -0.55, "C9": -0.04, "C11": -0.04, "C13": -0.49}, "work_function_eV": {"clean": 4.95, "with_it": 4.6}, "d_band_centre_of_the_bonded_atoms_when_clean_eV": -2.11, "largest_move_of_a_slab_atom_Å": 0.28, "wavenumbers_cm-1": "91i 94 124 134 181 250 317 336 438 444 491 603 631 669 721 741 745 781 901 904 914 948 973 991 1004 1056 1083 1091 1154 1168 1197 1234 1308 1542 1561 1715 2118 2131 2953 2968 3091 3113", "structure_Å": "Si1 0.00 0.00 2.20; H2 1.07 1.04 2.19; H3 0.15 -0.82 3.44; H4 -0.30 -1.29 1.18; C5 -1.66 0.85 1.94; H6 -1.37 0.81 0.77; C7 -2.95 0.04 2.06; H8 -2.87 -0.91 2.62; C9 -3.93 1.02 2.63; H10 -4.95 0.74 2.91; C11 -3.42 2.27 2.68; H12 -3.96 3.15 3.00; C13 -2.03 2.33 2.12; H14 -1.32 2.95 2.69; Ir(s) 0.57 -1.05 -0.32; Ir(s) -1.51 0.88 -1.06; Si(s) -3.46 -0.31 0.19; Si(s) -2.13 3.02 0.23"}}, "notes": ["cyclo[CH(SiH3)CHCHCHCH]* is taken as it lands from the gas, with no full bond from its Si to the slab. A form with one may be much lower, and may be the one in which it lands on another face."], "doubts": ["Some of these results are doubtful; see the notes after them."], "notes_on_the_results": {"doubts": ["On PET-MAD the molecule broke as it landed in 27 of 112 tries, so it probably also has a faster way to split than this one."]}, "run_times": ["a search for a fragment's poses with the learned potential PET-MAD (110 atoms): 973 s on 16 vCPUs (AMD EPYC).", "a search for a step's saddles with the learned potential PET-MAD (110 atoms): 2,296 s on 16 vCPUs (AMD EPYC).", "rev-vdW-DF2 search for a saddle and its ends in our DFT code, with the learned potential PET-MAD choosing the steps, 2 runs (110 atoms): 666 to 796 s each on 16 vCPUs (AMD EPYC).", "rev-vdW-DF2 relaxation of a slab in our DFT code (96 atoms): 55 s on 16 vCPUs (AMD EPYC).", "rev-vdW-DF2 single point on a slab in our DFT code, with a search for lower electronic states, 3 runs (96 to 110 atoms): 29 to 282 s each on 16 vCPUs (AMD EPYC).", "r²SCAN+rVV10 single point on a slab in our DFT code, with a search for lower electronic states, 2 runs (96 to 110 atoms): 116 to 174 s each on 16 vCPUs (AMD EPYC).", "optB88-vdW single point on a slab in our DFT code, with a search for lower electronic states, 2 runs (96 to 110 atoms): 31 to 75 s each on 16 vCPUs (AMD EPYC).", "RPBE single point on a slab in our DFT code, with a search for lower electronic states, 2 runs (96 to 110 atoms): 21 to 28 s each on 16 vCPUs (AMD EPYC).", "searches for saddles and their ends with a learned potential, and not DFT (110 atoms): 9 s on one shared H100.", "rev-vdW-DF2 force constants of an adsorbate by finite differences in our DFT code, 3 runs (110 atoms): 567 to 705 s each on 16 vCPUs (AMD EPYC)."]}